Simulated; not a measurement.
{"formula": "Sr3MnSb2O9", "space_group": "P-3m1", "property": "altermagnetism and spin splitting", "method": {"name": "r²SCAN+U (U = 1.7 eV on Mn)", "program": "dft", "known_error": "Its classing of a given order agreed with a second analysis for all 137 antiferromagnets in our tests, so it is as sure as the calculated order and structure."}, "notes": ["These values belong to the calculated collinear order, which may well not be the real one, and another order would have others.", "The values leave out spin–orbit coupling.", "The remaining notes are on the crystal's structure and ground state.", "A non-collinear magnetic order, of which none was calculated, may be lower.", "r²SCAN+U can choose the wrong magnetic order, or give one to a crystal that really has none."], "caution": "The crystal's structure or ground state is in some doubt; see the notes after the results.", "structure": {"cell": {"a": 5.695, "c": 7.021}, "sites": [["Sr", "1a", 0, 0, 0], ["Sr", "2d", "1/3", "2/3", 0.3489], ["Mn", "1b", 0, 0, 0.5], ["Sb", "2d", "1/3", "2/3", 0.8303], ["O", "3e", 0.5, 0, 0], ["O", "6i", 0.1704, 0.8296, 0.6778]], "relaxed_in": "r²SCAN+U (U = 1.7 eV on Mn)", "starting_structure": "a calculated one from the Alexandria database"}, "values": {"is_altermagnet": false, "largest_spin_moment_within_a_sphere_μB": 4.11}, "ground_state": {"method": "r²SCAN+U", "program": "dft", "energy_above_hull_meV_per_atom": 26, "magnetic_order": "antiferromagnetic"}, "notes_on_the_results": {"notes": ["In the calculated order, spins are opposed in 2/3 of the Mn–Mn pairs at 5.69 Å and in all at 7.02 Å. The real crystal's pattern can be another.", "It isn't an altermagnet, since a translation takes one spin's atoms to the other's, which makes the two spins' bands the same at every k-point. None of the orders that were searched is one.", "The remaining notes are on the crystal's structure and ground state.", "The crystal comes out as a metal with its U, which suits insulators: a U favours moments, and an order of charges or orbitals that would open a gap can be missed."]}}